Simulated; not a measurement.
{"formula": "Hf2NbRh", "space_group": "P4/mmm", "property": "Bader charges", "method": {"name": "r²SCAN, with Bader's analysis of the density", "program": "our DFT code", "known_error": "In our tests on over 100 crystals, our DFT code's and VASP's mean charges of an element differed by 0.01 e in the median, and by about 0.3 e at most, in perchlorates, where our DFT code's match a calculation with all the electrons."}, "notes": ["A Bader charge is not an oxidation state: in a salt it's usually smaller, and in an alloy it also counts how the atoms share the space.", "Our own script averages the atoms' charges, and gives any maximum of the density on a bond between two like atoms of a non-metal or metalloid to those atoms.", "Electrons between the atoms, as in an electride, count as an atom's unless the density has a maximum there.", "The values leave out spin–orbit coupling."], "caution": "The crystal's structure or ground state is in some doubt; see the notes after the results.", "structure": {"cell": {"a": 3.273, "c": 6.895}, "sites": [["Hf", "2g", 0, 0, 0.2645], ["Nb", "1c", 0.5, 0.5, 0], ["Rh", "1d", 0.5, 0.5, 0.5]], "relaxed_in": "r²SCAN", "starting_structure": "a calculated one from the Alexandria database"}, "values": {"mean_charges_e": {"Hf": 1.1, "Nb": -0.56, "Rh": -1.64}, "mean_basin_volumes_Å3": {"Hf": 15.4, "Nb": 21.3, "Rh": 21.9}}, "ground_state": {"method": "r²SCAN", "program": "our DFT code", "energy_above_hull_meV_per_atom": 32, "magnetic_order": "antiferromagnetic", "kind_of_order_is_decided_in_this_method": false}, "notes_on_the_results": {"notes": ["The remaining notes are on the crystal's structure and ground state.", "The magnetic order is undecided, since the lowest states are too close to rank with confidence. DFT often gives a metal weak moments that the real one lacks, so this one's may not be real."]}, "run_times": {"this_property": ["Our DFT code, r²SCAN single point with Bader charges (8 atoms, 1,400 k-points, spin-polarised): 37 s on 16 vCPUs (Intel Xeon)."]}}